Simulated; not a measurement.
{"formula": "WO3", "space_group": "P4/nmm", "property": "point defect", "of": {"defect": "O vacancy", "site": ["O", "2c", 0.25, 0.25, 0.5083]}, "method": {"name": "r²SCAN supercell at one k-point, searched from several starting structures in PBEsol, corrected for its size, and set against HSE06's band edges", "program": "VASP 6.6.1, with our DFT code for the band edges and the permittivity, and pydefect 0.10.1 for the correction", "known_error": "Seven anion vacancies' levels were 0.6 eV from measured ones on average; formation energies were 0.5 eV off for Schottky and Frenkel pairs, nearly all in halides, and a like calculation of neutral oxygen vacancies was 0.8 eV off."}, "notes": ["The band edges are HSE06's, by our DFT code, 1.7 eV apart. Aligned by the mean electrostatic potential, HSE06's valence-band top lies 0.66 eV below r²SCAN's, and its conduction-band bottom 0.24 eV above r²SCAN's, whose gap is 0.81 eV with the supercell's settings. These values leave out spin–orbit coupling, which narrows the ground state's gap by 0.05 eV. Unless it is said below, a deep level stays put while those edges move, so its depth changes by that edge's shift.", "The remaining notes are on the crystal's structure and ground state.", "A real form can lie above another if it is made at high pressure or temperature. DFT can also misrank two forms, as r²SCAN puts rutile above anatase, and hcp Co above bcc."], "caution": "Some of these results are doubtful; see the notes after them.", "structure": {"origin_choice": 2, "cell": {"a": 5.3, "c": 3.97}, "sites": [["W", "2c", 0.25, 0.25, 0.0702], ["O", "2c", 0.25, 0.25, 0.5083], ["O", "4d", 0, 0, 0]], "relaxed_in": "r²SCAN", "starting_structure": "a calculated one from the Materials Project"}, "values": {"stable_charges": null, "transition_levels": null, "formation_energy_with_fermi_level_at_valence_band_top_eV": null, "formation_energy_with_fermi_level_in_mid_gap_eV": null}, "ground_state": {"method": "r²SCAN", "program": "our DFT code", "energy_above_hull_meV_per_atom": 10, "magnetic_order": "none"}, "notes_on_the_results": {"notes": ["By its imaginary polar vibration the perfect crystal would distort at 0 K, and these numbers are for the undistorted form.", "Charges from +2 to 0 were calculated, in a supercell of 64 atoms whose images lie 10.6 Å apart. There, at one mean-value k-point, away from Γ, VASP relaxed five defect structures with PBEsol, and then, with r²SCAN, the best at each charge that the defect held. A relaxation stops, often at its first step in the second functional, once it is predicted to gain under 4 meV more in the first or 8 meV in the second, and that gain is counted. One that runs out of steps may have up to 50 meV left. The size correction (after Kumagai and Oba) uses a static permittivity taken as 8 to over 200 by axis. In our DFT code's perturbation theory with r²SCAN a polar vibration is imaginary, at 167i cm⁻¹, so the crystal has no static permittivity of its own, and that vibration is taken as real and very soft. Of two sites it is on the one that is lowest at a charge of +2, by 1.21 eV in PBEsol. Its other charges were started only there, and on another site its levels may differ.", "In our DFT code's perturbation theory with r²SCAN a polar vibration at Γ is imaginary, at 167i cm⁻¹, so the crystal would distort, unless zero-point motion or heat holds it. The numbers below are for its undistorted form, and may include some of that distortion's gain. Any correction for the cell's size uses a stand-in for its permittivity. So they are printed only as calculated, and, whatever is said below, none counts as a value.", "The defect's levels aren't settled, since the perfect crystal itself gains by the distortion that the defect sets off.", "What follows is what came out all the same, and none of it is settled. Started from the distortion around one of the defect's states, the perfect supercell falls by 0.16 eV in PBEsol, and each state's energy may hold a gain of that kind. As the Fermi level rises through the gap, the defect's charge goes from +2 to +1, then 0. (+2/+1) is shallow: no deeper state of its electron was found, and a hydrogen-like model with a calculated band mass of 0.27 free-electron masses binds it by under 0.01 eV. (+1/0) is shallow: no deeper state of its electron was found, and a hydrogen-like model with a calculated band mass of 0.27 free-electron masses binds it by under 0.01 eV.", "At a charge of +2, its nearest W (at first 1.74 Å away) moves about 0.65 Å outwards.", "Formation energy, not settled: −2.09 eV with the Fermi level in mid-gap (−3.80 eV at the valence-band top and −0.38 eV at the conduction-band bottom), under the conditions of growth that favour the defect most, with a chemical potential, counted from the element at 0 K, of −1.94 eV for O, in equilibrium with solid W₉O₂₆ (structure by analogy). Under the conditions that favour it least, it costs 0.84 eV more. Where the energy is below zero, the defect would form until it had moved the Fermi level.", "No run was made at a negative charge, since the search stops where PBEsol shows no level of the defect's own for more electrons, so such a state isn't ruled out.", "The remaining notes are on the crystal's structure and ground state.", "The crystal lies 10 meV per atom above another structure of this formula, a measured one (COD 2106293) in space group P-1.", "At its size, the gap in r²SCAN is typically 20 to 40% too narrow, by our tests, and can be under half the real one."]}, "run_times": {"this_property": ["Our DFT code, r²SCAN single point (8 atoms, 72 k-points): 5 s on 4 vCPUs (AMD EPYC).", "Our DFT code, HSE06 single point with band energies (8 atoms, 175 k-points, bands at 4 k-points): 40 s on 16 vCPUs (AMD EPYC).", "Our DFT code, r²SCAN single point with band energies (8 atoms, 250 k-points, bands at 4 k-points): 7 s on 4 vCPUs (AMD EPYC).", "Our DFT code, r²SCAN DFPT Γ-point phonons, permittivity and Born charges with their ground state (8 atoms, 200 k-points, 891-point k-mesh for the density and further k-points of its own for the field's response): 42 s on 16 vCPUs (AMD EPYC).", "pydefect, finite-size charge corrections, 7 runs: 3 to 4 s each on 4 vCPUs (AMD EPYC), summing to 26 s.", "Its runs, timed or not, include those on the perfect crystal, and any on an element, but not those behind its hull of competing phases."]}}